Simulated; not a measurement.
{"formula": "ScCrO2Br2", "space_group": "Pmm2", "property": "refractive index and optical absorption", "method": {"name": "r²SCAN+U+rVV10 by independent particles, moved to HSE06's gap, without excitons, local fields, phonons or spin–orbit coupling", "program": "dft", "known_error": "We have no test on magnets, and in our tests on 54 other crystals with direct gaps over 1.2 eV, it missed the refractive index measured below the gap by 3% on average."}, "notes": ["In a magnet one shift for all transitions is crude, and those within an ion's own shell, which colour many such crystals, are missing. Local fields would lower the index and the absorption most for light polarised perpendicular to its layers. In our tests on four layered semiconductors, that index less the one within the layers was 0.2 to 0.6 too high, so a large birefringence may be half the real one, and a small one many times too small or of the wrong sign.", "The onsets share the error of HSE06's gap. In our tests on 44 magnetic insulators of 3d metals, HSE06 missed the measured gap, mostly an edge of absorption, by 0.7 eV on average, and was usually too wide.", "Coordinates of k are in the reciprocal axes of the conventional cell.", "The remaining notes are on the crystal's structure and ground state.", "In our tests on oxides, the gap in r²SCAN with a U missed measured ones by 0.5 eV on average, and was about as often too wide as too narrow.", "r²SCAN+U+rVV10 can choose the wrong magnetic order, or give one to a crystal that really has none."], "caution": "The crystal's structure or ground state is in some doubt; see the notes after the results.", "structure": {"cell": {"a": 3.42, "b": 3.917, "c": 8.402}, "sites": [["Sc", "1a", 0, 0, 0], ["Cr", "1d", 0.5, 0.5, 0.2065], ["O", "1b", 0, 0.5, 0.0674], ["O", "1c", 0.5, 0, 0.1507], ["Br", "1b", 0, 0.5, 0.4215], ["Br", "1c", 0.5, 0, 0.7613]], "relaxed_in": "r²SCAN+U+rVV10 (U = 1 eV on Cr)", "starting_structure": "a calculated one from the Open Quantum Materials Database"}, "values": {"refractive_index_at_long_wavelengths": 2.04, "electronic_permittivity": 4.18, "refractive_index_at_589_nm": 2.12, "refractive_index_at_589_nm_by_polarisation": {"along a": 2.21, "along b": 2.02, "along c": 2.11}, "birefringence_at_long_wavelengths": 0.178, "birefringence_at_589_nm": 0.188, "abbe_number": 19, "onset_of_direct_absorption_at_1_per_μm_eV": 3.19, "onset_above_band_gap_eV": 0.24, "onset_of_direct_absorption_at_10_per_μm_eV": 4.25, "direct_absorption_at_589_nm_per_μm": 0, "efficiency_of_an_ideal_solar_cell_0.5_μm_thick_by_direct_absorption_percent": 2.6}, "ground_state": {"method": "r²SCAN+U+rVV10", "program": "dft", "energy_above_hull_meV_per_atom": 58, "magnetic_order": "ferromagnetic", "kind_of_order_is_decided_in_this_method": false}, "notes_on_the_results": {"notes": ["Every transition is moved up by 1.15 eV, which makes the least direct gap 3.16 eV, as in HSE06. The band gap in HSE06 is 2.95 eV, and without phonons nothing is absorbed between the two.", "The transition across r²SCAN+U+rVV10's least direct gap, at a point near k = (0.27, 0, 0.5), is weak: its Kane energy 2|p|²/m is 0.12 eV, as a mean over polarisations (0.00 along a, 0.35 along b and 0.00 along c). The first transition at that point whose mean Kane energy is 1 eV or more lies 1.61 eV higher.", "Some polarisation reaches 1 per μm at 3.16 eV, and at 3.80 eV all of them do, a spread of 0.64 eV. By axis, it is first reached at 3.80 eV along a, 3.16 eV along b and 3.80 eV along c.", "Up to 10 eV, the mean ε₂, smoothed by 0.1 eV, has peaks of 3.9 at 5.7 eV, 4.6 at 6.5 eV, 4.1 at 7.6 eV and 4.6 at 8.6 eV.", "Sunlight (AM1.5G) offers 2.2 mA/cm² above the band gap of 2.95 eV, of which a film 500 nm thick on a mirror, with no reflection at its front, absorbs 1.1 by direct transitions. With only the radiative loss of a perfect absorber with that gap, a film's efficiency would be 2.6%.", "The remaining notes are on the crystal's structure and ground state.", "The magnetic order is undecided, since the lowest states are too close to rank with confidence.", "The gap depends on the order: in r²SCAN+U+rVV10 and on the same k-points, another state, with opposed spins and no net moment, has a gap that is 0.07 eV wider."]}, "run_times": {"this_property": ["HSE06 single point with band energies (6 atoms, 64 k-points, bands at 3 k-points, spin-polarised): 10 s on 16 vCPUs (AMD EPYC).", "r²SCAN+U+rVV10 single point with independent-particle optics (6 atoms, 360 k-points, 180-point k-mesh for the optics, 60 bands, k·p interpolation between the k-points, spin-polarised): 2.2 min on 4 vCPUs (Intel Xeon).", "r²SCAN+U+rVV10 single point with independent-particle optics (6 atoms, 360 k-points, 1 k-point for the optics, 21 empty bands, spin-polarised): 2.1 min on 4 vCPUs (Intel Xeon).", "Together these used 20 vCPU-minutes."]}}